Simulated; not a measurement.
{"formula": "KLiSeCl6", "space_group": "P312", "property": "spin–orbit splittings at the band edges", "method": {"name": "r²SCAN with spin–orbit coupling", "program": "dft", "known_error": "In our tests on 11 semiconductors with no atom heavier than tellurium, r²SCAN's split-off energies were typically 5% under the measured ones (in Carrier and Wei, arXiv:cond-mat/0403409), while its gaps are usually too narrow, and its spin splittings have had only one test against measurement (Sakano et al., arXiv:1205.3005)."}, "notes": ["The bands, and so the gap, were made self-consistent with spin–orbit coupling, with no atom moved.", "Coordinates of k are in the reciprocal axes of the conventional cell.", "The remaining notes are on the crystal's structure and ground state.", "The gap of a halide in r²SCAN+rVV10 is typically 25 to 35% too narrow, by our tests."], "values": {"r²SCAN_gap_without_the_coupling_eV": 3.22, "r²SCAN_gap_with_the_coupling_eV": 3.08, "valence_top_at": "near k = (0.17, 0.17, 0.42)", "conduction_bottom_at": "near k = (0.33, 0.33, 0.25)", "valence_spin_splitting_meV": 25, "conduction_spin_splitting_meV": 210}, "structure": {"cell": {"a": 6.411, "c": 6.743}, "sites": [["K", "1a", 0, 0, 0], ["Li", "1d", "1/3", "2/3", 0.5], ["Se", "1f", "2/3", "1/3", 0.5], ["Cl", "6l", 0.3743, 0.0127, 0.7075]], "relaxed_in": "r²SCAN+rVV10", "starting_structure": "a calculated one from the Alexandria database"}, "ground_state": {"method": "r²SCAN+rVV10", "program": "dft", "energy_above_hull_meV_per_atom": 51, "magnetic_order": "none"}, "notes_on_the_results": {"notes": ["Without the coupling, neither edge is a threefold level that lies clear of the other bands, so no split-off energy is given.", "Spins at the valence edge: the band's two branches lie 25 meV apart. The edge is a valley away from the k-points at which time reversal makes them meet, so it has no linear coefficient. Of such points the band comes nearest to the edge at M, 32 meV lower, near which its branches part by 2αk, with α of 0.09 eV Å roughly along [0 3 −1] and under 0.05 across it.", "Spins at the conduction edge: the band's two branches lie 213 meV apart, with their spins along [0 0 1]. The edge is a valley away from the k-points at which time reversal makes them meet, so it has no linear coefficient. Of such points the band comes nearest to the edge at A, 99 meV higher, near which its branches part by 2αk, with α of 0.22 eV Å in every direction."]}, "run_times": {"this_property": ["r²SCAN single point, 2 runs (9 atoms): 8 s (4×4×4 k-mesh) and 16 s (192 k-points) on 4 vCPUs (Intel Xeon).", "r²SCAN single point with band energies, 3 runs (9 atoms, 4×4×4 k-mesh): from 15 s (bands at 24 k-points) to 23 s (bands at 56 k-points) on 4 vCPUs (Intel Xeon), summing to 59 s.", "r²SCAN+SOC single point with band energies (9 atoms, 4×4×4 k-mesh, with a search for the band edges over many further k-points): 30 s on 16 vCPUs (Intel Xeon).", "Together these used 14 vCPU-minutes."]}}